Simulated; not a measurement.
{"formula": "LiTa3O8", "space_group": "C2/c", "property": "core-level shift in X-ray photoemission", "of": {"line": "Ta 4f", "reference": "tantalum, in space group 229"}, "method": {"name": "r²SCAN without spin–orbit coupling, with a core electron taken out of one atom in a supercell of 48 atoms, and the valence electrons relaxed (ΔSCF). Our own script subtracts the reference crystal's result", "program": "VASP 6.6.1, with our DFT code and pydefect 0.10.1 for a charged supercell's images", "known_error": "In our tests on 16 lines of oxides with a gap, 11 shifts were 0.4 to 1.5 eV above the measured ones, by 1.1 on average, and the others, which were Ti's and those of the narrow-gap Bi₂O₂Se, were up to 0.8 below them."}, "notes": ["The hole leaves the supercell charged. The screening part includes a correction of +0.54 eV for its periodic images, with the electrons' permittivity of 4.5 to 5.0 that our DFT code gives in r²SCAN.", "Counted from the valence band's top, as the known error's measurements of such crystals are too, a shift tells as much of that top as of the atom's charge. Counted from the Fermi level, as most spectra are, the line would lie higher by up to that top's real distance from the conduction band. The top is r²SCAN's, whose error differs between kinds of state, so a small shift between two crystals with unlike tops may be the functional's.", "The sites of Ta are numbered as the structure lists them, and a value without a site is the mean over its atoms.", "A positive shift is a higher binding energy than the reference's. The initial-state part is from the level's depth in the ground state, and the screening part is positive where the hole is screened less well than in the reference. Satellites, vibrations and surfaces are left out.", "The level's depth is from the crystal's own cell, and the screening part from two runs of the supercell with the same settings, with the hole and without. There the hole's atom is a species of its own, and the others may have softer PAW files.", "The reference was calculated at its measured structure.", "The remaining notes are on the crystal's structure and ground state.", "In a wide-gap oxide of Ti, V, Nb, Ta, Mo or W, the gap in r²SCAN is typically 0 to 15% below the measured edge of absorption, by our tests."], "caution": "The crystal's structure or ground state is in some doubt; see the notes after the results.", "structure": {"cell": {"a": 9.429, "b": 11.564, "c": 5.044, "beta": 90.94}, "sites": [["Li", "4e", 0, 0.1572, 0.25], ["Ta", "4e", 0, 0.6692, 0.25], ["Ta", "8f", 0.2406, 0.0868, 0.7463], ["O", "8f", 0.1167, 0.197, 0.6048], ["O", "8f", 0.1165, 0.3219, 0.0754], ["O", "8f", 0.1325, 0.4366, 0.5818], ["O", "8f", 0.1461, 0.0491, 0.064]], "relaxed_in": "r²SCAN", "starting_structure": "a calculated one from the Materials Project"}, "values": {"binding_energy_from_the_valence_band_top_eV": 23.44, "binding_energy_shift_eV": 1.84, "initial_state_part_eV": -0.02, "screening_part_eV": 1.86, "binding_energy_from_the_valence_band_top_by_site_eV": {"Ta1": 23.62, "Ta2": 23.34}, "binding_energy_shift_by_site_eV": {"Ta1": 2.02, "Ta2": 1.74}, "initial_state_part_by_site_eV": {"Ta1": 0.21, "Ta2": -0.14}, "screening_part_by_site_eV": {"Ta1": 1.81, "Ta2": 1.88}, "counted_from": "the valence band's top", "reference_counted_from": "the Fermi level"}, "ground_state": {"method": "r²SCAN", "program": "our DFT code", "energy_above_hull_meV_per_atom": 0, "magnetic_order": "none"}, "notes_on_the_results": {"notes": ["The remaining notes are on the crystal's structure and ground state.", "Learned potentials relaxed some other structures of this formula and put them higher, and DFT didn't calculate them, so one may still be lower."]}, "run_times": {"this_property": ["Our DFT code, r²SCAN DFPT permittivity and Born charges with their ground state (24 atoms, 36 k-points, 288-point k-mesh for the field's response in a reduced basis): 3.0 min on 16 vCPUs (AMD EPYC).", "pydefect, image-charge correction: 1 s on 4 vCPUs (AMD EPYC).", "Its runs, timed or not, include those on its reference."]}}